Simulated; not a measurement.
{"material": "ErAs on AlGaN₂(000-1)", "family": "contacts to nitride semiconductors", "design": {"semiconductor": "AlGaN2", "face": "(000-1)", "contact": "ErAs"}, "name": "ErAs on AlGaN₂(000-1)", "semiconductor": "AlGaN2", "semiconductor_face": "(000-1)", "contact": "ErAs", "contact_structure": "rock salt", "contact_space_group": "Fm-3m", "spin": "none, so any magnetic order is left out", "terminating_element": null, "segregated_element": null, "method": "Periodic cells of alternating semiconductor and contact, each with two interfaces and its own orientation of the contact, which takes the strain. The learned potential PET-MAD chose each cell's endings and arrangement. Our DFT code then relaxed all but the semiconductor's middle in r²SCAN (PAW, 480 eV). A barrier joins r²SCAN's Fermi level to the bulk's HSE06 band edges through the electrostatic potential in that middle, with spin–orbit coupling in the valence edge. It is the named face's, and the interface energy is the mean of that face's and the opposite one's. The interface energy is against the bulk semiconductor and the strained contact, whose strain energy is the learned potential's, at the chemical potentials given, which are in the middle of any range that is left free, and against the pure element for any added atoms. That with no reservoir has each cell at the potentials that favour it least, of those that the two crystals allow with the difference between the two mixed elements held as given. A relaxation has settled once its forces are under 0.12 eV/Å and the next step promises under 0.03 eV, or once they are under 0.35 eV/Å and two steps have gained under 0.03 eV.", "check_against_measurements": {"summary": "This method failed its comparison with measurements on such contacts. Against published electron barriers of 13 contacts on GaN and AlN, it was 1.16 eV off (root mean square), though studies of n-type and p-type layers differ by more than that among themselves. Within one study, the difference between two contacts was 1.00 eV off, which is worse than the 0.42 eV of predicting none. AlGaN₂, BN, most compounds and interface energies are unchecked. That comparison came before the search was made to favour stoichiometric faces, and a rerun of most of its cases was still worse than predicting none. The calculated gaps of GaN and AlN are 3.15 and 5.61 eV, against a measured 3.43 (Liu et al., MRS Proceedings) and 6.02 (Physical Review B 82, 075208, 2010). So these values are this method's, and aren't known to be a real contact's.", "properties": {}}, "known_limit": "Where our DFT code holds a lanthanide's 4f shell in the core, it uses pslibrary's PAW files with an added f projector. That projector was set by agreement with VASP, so a repeat in VASP isn't wholly independent.", "notes": ["across this face the ordered alloy is a stack of pure planes, and each face is tried with only three of its four endings, so which parent compound's layer the contact meets, and a surplus of up to a plane, needn't be a preference", "on this polar face the barrier is rough, as the potential's slope in the semiconductor's middle is followed in a straight line to the face", "arsenic's chemical potential is against its layers as r²SCAN relaxed them, which lie much further apart than in grey arsenic", "the 4f electrons of Er are held in the core, as for a trivalent atom", "every interface is clean and at 0 K; the search lets the outer 3 to 4 Å of each crystal mix, which for a reactive metal can take up most or all of the contact, as that may be only 11 Å thick", "the search is short and can miss the lowest arrangement, and the barriers have no image lowering or band bending", "the k-mesh is shifted to leave out the zone's centre, so states at a band's very edge aren't sampled; a negative barrier means that the Fermi level lies in the band, and its size is rough", "VASP supplied the band edges' small steps from the k-mesh to the true extrema, and the spin–orbit shift", "the learned potential was given Y in place of Er", "the two mixed elements' chemical potentials differ as the energies of formation of AlN and GaN do, or as nearly as the contact allows", "in choosing the cells, any more or less N than a stoichiometric face has was priced at whichever end of the semiconductor's range of chemical potentials favours it least", "AlGaN₂ is an ordered crystal, which stands for the alloy with equal parts", "the search could add or remove outer atoms, so the element that meets the contact needn't be the one that usually ends this face"], "electron_barrier_eV": 1.69, "hole_barrier_eV": 2.49, "hse06_band_gap_eV": 4.18, "interface_energy_J_per_m2": 1.89, "interface_energy_with_no_reservoir_J_per_m2": 3.03, "values_are": "means over the cells", "cells_without_a_result": 0, "barrier_standard_error_eV": 0.19, "barrier_standard_error_is": "from the 0.27 eV by which such a contact's cells usually scatter", "chemical_potentials_against_the_elements_eV": {"Al": -2.6, "Ga": -0.65, "N": -0.65, "Er": -1.8, "As": -1.8}, "cells": [{"contact_face": "(111)", "contact_strains_percent": [2.4, 2.4], "area_angstrom2": 60.0, "formula": "Al33As16Er20Ga28N63", "electron_barrier_eV": 1.76, "hole_barrier_eV": 2.43, "interface_energy_J_per_m2": 2.03, "rough_electron_barrier_at_the_opposite_face_eV": -0.61, "depth_of_the_deepest_atom_whose_bonding_differs_from_the_bulks_angstrom": 5.2, "k_mesh": [4, 4, 1], "largest_force_eV_per_angstrom": 0.089, "relaxation_settled": true, "thickest_mixed_layer_angstrom": 0.0, "contact_atoms": 36, "contact_atoms_over_3.6_angstrom_from_the_semiconductors": 24, "structure_from_the_learned_potential": {"lattice_angstrom": [[6.291, 5.448, 0.0], [-7.864, 2.724, 0.0], [2.209, 1.01, 38.062]], "species": ["As", "As", "As", "As", "Er", "Er", "Er", "Er", "N", "N", "N", "N", "N", "N", "N", "Al", "Al", "Al", "Al", "Al", "Ga", "Ga", "N", "N", "Ga", "N", "N", "N", "N", "N", "Ga", "Ga", "Ga", "Ga", "Al", "Al", "Al", "Al", "Al", "Al", "Al", "N", "N", "N", "N", "N", "N", "N", "Ga", "Ga", "Ga", "Ga", "Ga", "Ga", "Ga", "N", "N", "N", "N", "N", "N", "N", "Al", "Al", "Al", "Al", "Al", "Al", "Al", "N", "N", "N", "N", "N", "N", "N", "Ga", "Ga", "Ga", "Ga", "Ga", "Ga", "Ga", "N", "N", "N", "N", "N", "N", "N", "Al", "Al", "Al", "Al", "Al", "Al", "Al", "N", "N", "N", "N", "N", "N", "N", "Ga", "Ga", "Ga", "Ga", "Ga", "Ga", "Ga", "N", "N", "N", "N", "N", "N", "N", "Al", "Al", "Al", "Al", "Al", "Al", "Al", "N", "N", "N", "N", "N", "N", "N", "Er", "Er", "Er", "Er", "As", "As", "As", "As", "Er", "Er", "Er", "Er", "As", "As", "As", "As", "Er", "Er", "Er", "Er", "As", "As", "As", "As", "Er", "Er", "Er", "Er"], "cartesian_positions_angstrom": [[-1.472, 5.624, -13.919], [2.465, 4.4, -14.146], [-0.528, 1.736, -13.95], [-4.482, 3.332, -13.356], [0.955, 6.241, -12.898], [4.784, 4.81, -12.713], [-1.723, 2.96, -11.571], [1.642, 2.639, -11.689], [3.427, 3.751, -11.058], [-1.527, 0.829, -10.895], [-1.614, 6.423, -9.871], [1.456, 6.41, -10.697], [0.018, 3.715, -10.225], [-3.281, 3.712, -9.976], [-6.32, 3.624, -10.007], [3.125, 5.484, -10.409], [0.035, 5.513, -9.902], [-4.782, 2.82, -10.601], [-3.21, 5.526, -10.169], [-0.092, 0.112, -10.038], [-0.001, 3.442, -8.209], [-3.146, 3.583, -8.009], [0.057, 5.385, -7.576], [3.17, 5.395, -8.654], [-6.198, 3.663, -8.01], [-3.186, 5.438, -7.338], [6.279, 5.505, -7.393], [-4.698, 2.684, -7.3], [-1.577, 2.705, -7.34], [1.561, 2.726, -7.32], [3.104, 3.857, -7.501], [1.835, 6.221, -7.492], [-1.826, 0.791, -7.481], [-1.591, 6.368, -7.819], [-4.715, 2.743, -5.373], [-3.148, 5.425, -5.382], [-1.566, 2.75, -5.396], [0.004, 5.418, -5.421], [0.025, 0.011, -5.395], [1.539, 2.711, -5.387], [3.147, 5.447, -5.308], [-6.29, 3.632, -4.842], [3.136, 3.591, -4.823], [-3.139, 3.629, -4.834], [-1.562, 6.348, -4.91], [-1.535, 0.928, -4.82], [-0.005, 3.642, -4.848], [1.532, 6.365, -4.829], [-6.291, 3.632, -2.846], [3.145, 3.632, -2.846], [-3.145, 3.632, -2.846], [-1.573, 6.356, -2.846], [-1.573, 0.908, -2.846], [0.0, 3.632, -2.846], [1.573, 6.356, -2.846], [-4.718, 2.724, -2.178], [-3.145, 5.448, -2.178], [-1.573, 2.724, -2.178], [0.0, 5.448, -2.178], [0.0, 0.0, -2.178], [1.573, 2.724, -2.178], [3.145, 5.448, -2.178], [-4.718, 2.724, -0.286], [-3.145, 5.448, -0.286], [-1.573, 2.724, -0.286], [0.0, 5.448, -0.286], [0.0, 0.0, -0.286], [1.573, 2.724, -0.286], [3.145, 5.448, -0.286], [-6.291, 3.632, 0.286], [3.145, 3.632, 0.286], [-3.145, 3.632, 0.286], [-1.573, 6.356, 0.286], [-1.573, 0.908, 0.286], [0.0, 3.632, 0.286], [1.573, 6.356, 0.286], [-6.291, 3.632, 2.252], [3.145, 3.632, 2.252], [-3.145, 3.632, 2.252], [-1.573, 6.356, 2.252], [-1.573, 0.908, 2.252], [0.0, 3.632, 2.252], [1.573, 6.356, 2.252], [-4.718, 2.724, 2.919], [-3.145, 5.448, 2.919], [-1.573, 2.724, 2.919], [0.0, 5.448, 2.919], [0.0, 0.0, 2.919], [1.573, 2.724, 2.919], [3.145, 5.448, 2.919], [-4.719, 2.724, 4.809], [-3.143, 5.452, 4.81], [-1.57, 2.727, 4.81], [-0.003, 5.448, 4.81], [0.004, -0.002, 4.81], [1.574, 2.725, 4.806], [3.148, 5.447, 4.81], [-6.292, 3.636, 5.395], [3.143, 3.628, 5.395], [-3.148, 3.636, 5.383], [-1.572, 6.356, 5.407], [-1.567, 0.909, 5.383], [0.005, 3.632, 5.396], [1.571, 6.351, 5.382], [1.567, 6.334, 7.328], [-1.549, 0.917, 7.33], [-3.163, 3.65, 7.33], [-6.298, 3.641, 7.348], [3.142, 3.623, 7.349], [0.01, 3.636, 7.35], [-1.572, 6.357, 7.377], [3.169, 5.452, 7.981], [-4.73, 2.704, 7.982], [-1.586, 2.746, 7.986], [-7.854, 2.734, 8.046], [-3.158, 5.453, 8.045], [0.004, 5.437, 8.046], [1.572, 2.725, 8.072], [3.245, 5.497, 9.83], [-4.73, 2.618, 9.831], [-1.66, 2.792, 9.836], [-7.838, 2.748, 9.936], [-3.179, 5.46, 9.936], [0.012, 5.416, 9.937], [1.576, 2.726, 9.964], [-3.245, 3.629, 10.521], [-1.528, 0.997, 10.521], [-1.573, 6.356, 10.501], [1.628, 6.278, 10.524], [3.138, 3.685, 10.616], [-6.248, 3.616, 10.629], [-0.035, 3.604, 10.628], [-0.646, 2.155, 12.388], [2.229, 4.933, 12.393], [-4.682, 3.753, 12.403], [-1.558, 6.331, 12.71], [4.659, 5.404, 14.098], [-2.285, 4.01, 14.104], [0.814, 6.868, 14.107], [1.593, 2.71, 14.121], [-3.912, 5.865, 15.807], [0.033, 4.53, 15.809], [-7.08, 3.168, 15.806], [-3.128, 1.794, 15.78], [-1.556, 6.342, 17.45], [2.382, 4.974, 17.452], [-4.713, 3.607, 17.436], [-0.775, 2.256, 17.444], [1.589, 2.697, 19.096], [-2.357, 4.06, 19.104], [4.733, 5.434, 19.115], [0.81, 6.8, 19.114], [-3.908, 5.858, 20.78], [-0.016, 4.524, 20.768], [-7.06, 3.148, 20.806], [-3.125, 1.829, 20.824], [-0.7, 2.286, 22.401], [-4.736, 3.653, 22.423], [2.329, 4.925, 22.366], [-1.576, 6.284, 22.436]]}, "structure_relaxed_in_r2scan": {"lattice_angstrom": [[6.291, 5.448, 0.0], [-7.864, 2.724, 0.0], [2.04, 1.02, 37.512]], "species": ["As", "As", "As", "As", "Er", "Er", "Er", "Er", "N", "N", "N", "N", "N", "N", "N", "Al", "Al", "Al", "Al", "Al", "Ga", "Ga", "N", "N", "Ga", "N", "N", "N", "N", "N", "Ga", "Ga", "Ga", "Ga", "Al", "Al", "Al", "Al", "Al", "Al", "Al", "N", "N", "N", "N", "N", "N", "N", "Ga", "Ga", "Ga", "Ga", "Ga", "Ga", "Ga", "N", "N", "N", "N", "N", "N", "N", "Al", "Al", "Al", "Al", "Al", "Al", "Al", "N", "N", "N", "N", "N", "N", "N", "Ga", "Ga", "Ga", "Ga", "Ga", "Ga", "Ga", "N", "N", "N", "N", "N", "N", "N", "Al", "Al", "Al", "Al", "Al", "Al", "Al", "N", "N", "N", "N", "N", "N", "N", "Ga", "Ga", "Ga", "Ga", "Ga", "Ga", "Ga", "N", "N", "N", "N", "N", "N", "N", "Al", "Al", "Al", "Al", "Al", "Al", "Al", "N", "N", "N", "N", "N", "N", "N", "Er", "Er", "Er", "Er", "As", "As", "As", "As", "Er", "Er", "Er", "Er", "As", "As", "As", "As", "Er", "Er", "Er", "Er", "As", "As", "As", "As", "Er", "Er", "Er", "Er"], "cartesian_positions_angstrom": [[-1.327, 5.493, -13.179], [2.608, 4.305, -14.073], [-0.416, 1.711, -13.77], [-4.472, 3.476, -13.216], [1.26, 6.338, -13.052], [4.772, 4.859, -12.642], [-1.766, 2.872, -11.564], [1.596, 2.697, -11.702], [3.354, 3.759, -10.966], [-1.605, 0.815, -10.784], [-1.664, 6.424, -9.855], [1.396, 6.426, -10.782], [-0.052, 3.719, -10.214], [-3.317, 3.693, -9.983], [-6.358, 3.646, -10.006], [3.035, 5.478, -10.395], [-0.24, 5.49, -10.67], [-4.834, 2.876, -10.731], [-3.193, 5.473, -10.369], [-0.114, 0.116, -10.067], [-0.043, 3.572, -8.262], [-3.176, 3.618, -8.06], [-0.035, 5.398, -7.359], [2.98, 5.489, -8.595], [-6.273, 3.742, -8.061], [-3.214, 5.458, -7.312], [6.237, 5.506, -7.39], [-4.763, 2.725, -7.341], [-1.612, 2.724, -7.344], [1.526, 2.792, -7.325], [3.092, 3.887, -7.532], [1.47, 6.376, -7.935], [-1.881, 0.808, -7.506], [-1.616, 6.352, -7.903], [-4.719, 2.723, -5.414], [-3.151, 5.43, -5.389], [-1.57, 2.754, -5.417], [0.004, 5.427, -5.425], [0.013, 0.009, -5.42], [1.533, 2.72, -5.403], [3.196, 5.433, -5.289], [-6.288, 3.628, -4.844], [3.134, 3.588, -4.784], [-3.15, 3.623, -4.832], [-1.57, 6.357, -4.858], [-1.522, 0.941, -4.777], [-0.009, 3.64, -4.82], [1.575, 6.349, -4.84], [-6.291, 3.632, -2.846], [3.145, 3.632, -2.846], [-3.145, 3.632, -2.846], [-1.573, 6.356, -2.846], [-1.573, 0.908, -2.846], [0.0, 3.632, -2.846], [1.573, 6.356, -2.846], [-4.718, 2.724, -2.178], [-3.145, 5.448, -2.178], [-1.573, 2.724, -2.178], [0.0, 5.448, -2.178], [0.0, 0.0, -2.178], [1.573, 2.724, -2.178], [3.145, 5.448, -2.178], [-4.718, 2.724, -0.286], [-3.145, 5.448, -0.286], [-1.573, 2.724, -0.286], [0.0, 5.448, -0.286], [0.0, 0.0, -0.286], [1.573, 2.724, -0.286], [3.145, 5.448, -0.286], [-6.291, 3.632, 0.286], [3.145, 3.632, 0.286], [-3.145, 3.632, 0.286], [-1.573, 6.356, 0.286], [-1.573, 0.908, 0.286], [0.0, 3.632, 0.286], [1.573, 6.356, 0.286], [-6.291, 3.632, 2.252], [3.145, 3.632, 2.252], [-3.145, 3.632, 2.252], [-1.573, 6.356, 2.252], [-1.573, 0.908, 2.252], [0.0, 3.632, 2.252], [1.573, 6.356, 2.252], [-4.718, 2.724, 2.919], [-3.145, 5.448, 2.919], [-1.573, 2.724, 2.919], [0.0, 5.448, 2.919], [0.0, 0.0, 2.919], [1.573, 2.724, 2.919], [3.145, 5.448, 2.919], [-4.72, 2.723, 4.824], [-3.143, 5.452, 4.824], [-1.57, 2.727, 4.824], [-0.002, 5.447, 4.824], [0.004, -0.003, 4.824], [1.574, 2.724, 4.82], [3.149, 5.446, 4.825], [-6.291, 3.636, 5.384], [3.145, 3.628, 5.384], [-3.148, 3.636, 5.373], [-1.571, 6.356, 5.397], [-1.565, 0.91, 5.372], [0.006, 3.632, 5.385], [1.573, 6.35, 5.372], [1.57, 6.33, 7.341], [-1.543, 0.916, 7.342], [-3.162, 3.65, 7.342], [-6.295, 3.639, 7.361], [3.146, 3.622, 7.362], [0.013, 3.634, 7.362], [-1.569, 6.356, 7.392], [3.175, 5.451, 7.957], [-4.726, 2.701, 7.957], [-1.584, 2.745, 7.96], [-7.851, 2.731, 8.029], [-3.153, 5.452, 8.028], [0.006, 5.436, 8.029], [1.576, 2.723, 8.048], [3.25, 5.495, 9.832], [-4.725, 2.615, 9.831], [-1.658, 2.788, 9.836], [-7.833, 2.752, 9.956], [-3.181, 5.456, 9.956], [0.02, 5.41, 9.956], [1.579, 2.723, 9.98], [-3.249, 3.623, 10.48], [-1.523, 1.004, 10.482], [-1.567, 6.354, 10.49], [1.64, 6.27, 10.48], [3.139, 3.695, 10.574], [-6.229, 3.61, 10.581], [-0.041, 3.592, 10.582], [-0.681, 2.199, 12.403], [2.279, 4.94, 12.406], [-4.699, 3.716, 12.408], [-1.556, 6.34, 12.703], [4.669, 5.418, 13.989], [-2.294, 4.02, 13.993], [0.824, 6.858, 13.995], [1.593, 2.712, 14.012], [-3.912, 5.873, 15.709], [0.027, 4.534, 15.718], [-7.079, 3.171, 15.715], [-3.126, 1.8, 15.694], [-1.557, 6.341, 17.281], [2.392, 4.982, 17.283], [-4.707, 3.602, 17.256], [-0.776, 2.261, 17.273], [1.605, 2.698, 18.858], [-2.363, 4.062, 18.887], [4.732, 5.443, 18.89], [0.822, 6.804, 18.893], [-3.902, 5.89, 20.489], [-0.014, 4.529, 20.488], [-7.022, 3.106, 20.512], [-3.157, 1.844, 20.648], [-0.626, 2.227, 21.936], [-4.744, 3.771, 22.056], [2.297, 4.873, 22.026], [-1.57, 6.264, 22.073]]}}, {"contact_face": "(111)", "contact_strains_percent": [2.4, 2.4], "area_angstrom2": 60.0, "formula": "Al33As16Er20Ga28N63", "electron_barrier_eV": 1.62, "hole_barrier_eV": 2.56, "interface_energy_J_per_m2": 1.76, "rough_electron_barrier_at_the_opposite_face_eV": 0.86, "k_mesh": [4, 4, 1], "largest_force_eV_per_angstrom": 0.088, "relaxation_settled": true, "thickest_mixed_layer_angstrom": 0.0, "contact_atoms": 36, "contact_atoms_over_3.6_angstrom_from_the_semiconductors": 25, "structure_from_the_learned_potential": {"lattice_angstrom": [[6.291, 5.448, 0.0], [-7.864, 2.724, 0.0], [-0.052, 3.566, 38.14]], "species": ["As", "As", "As", "As", "Er", "Er", "Er", "Er", "N", "N", "N", "N", "N", "N", "N", "Al", "Al", "Al", "Al", "Al", "Ga", "Ga", "Ga", "N", "N", "N", "N", "N", "N", "N", "Ga", "Ga", "Ga", "Ga", "Al", "Al", "Al", "Al", "Al", "Al", "Al", "N", "N", "N", "N", "N", "N", "N", "Ga", "Ga", "Ga", "Ga", "Ga", "Ga", "Ga", "N", "N", "N", "N", "N", "N", "N", "Al", "Al", "Al", "Al", "Al", "Al", "Al", "N", "N", "N", "N", "N", "N", "N", "Ga", "Ga", "Ga", "Ga", "Ga", "Ga", "Ga", "N", "N", "N", "N", "N", "N", "N", "Al", "Al", "Al", "Al", "Al", "Al", "Al", "N", "N", "N", "N", "N", "N", "N", "Ga", "Ga", "Ga", "Ga", "Ga", "Ga", "Ga", "N", "N", "N", "N", "N", "N", "N", "Al", "Al", "Al", "Al", "Al", "Al", "Al", "N", "N", "N", "N", "N", "N", "N", "Er", "Er", "Er", "Er", "As", "As", "As", "As", "Er", "Er", "Er", "Er", "As", "As", "As", "As", "Er", "Er", "Er", "Er", "As", "As", "As", "As", "Er", "Er", "Er", "Er"], "cartesian_positions_angstrom": [[-3.871, 4.897, -13.933], [-7.001, 2.488, -13.969], [-3.072, 1.086, -14.135], [0.062, 3.647, -13.895], [0.89, 6.073, -12.868], [4.672, 4.624, -12.835], [-1.76, 2.955, -11.67], [1.635, 2.555, -11.653], [3.34, 3.788, -11.069], [-1.483, 0.82, -11.068], [-1.632, 6.402, -9.924], [1.458, 6.416, -10.662], [-0.005, 3.683, -10.22], [-3.29, 3.728, -10.011], [-6.348, 3.598, -9.962], [3.17, 5.529, -10.457], [-3.246, 5.539, -10.254], [-0.064, 0.055, -10.268], [0.033, 5.476, -9.854], [-4.793, 2.71, -10.148], [0.001, 3.43, -8.224], [-3.109, 3.627, -7.99], [-6.278, 3.667, -7.956], [3.257, 5.418, -8.697], [0.066, 5.399, -7.648], [-3.171, 5.455, -7.324], [6.284, 5.487, -7.299], [-4.694, 2.677, -7.394], [-1.564, 2.708, -7.336], [1.571, 2.742, -7.323], [3.12, 3.876, -7.522], [-1.78, 0.798, -7.501], [1.879, 6.187, -7.5], [-1.596, 6.395, -7.85], [-4.713, 2.74, -5.401], [-3.146, 5.43, -5.374], [-1.562, 2.746, -5.391], [0.003, 5.423, -5.41], [0.023, 0.002, -5.359], [1.547, 2.718, -5.387], [3.139, 5.445, -5.316], [-6.28, 3.632, -4.851], [3.138, 3.594, -4.819], [-3.141, 3.624, -4.85], [-1.559, 6.338, -4.891], [-1.543, 0.927, -4.819], [-0.003, 3.645, -4.853], [1.529, 6.373, -4.838], [-6.291, 3.632, -2.846], [3.145, 3.632, -2.846], [-3.145, 3.632, -2.846], [-1.573, 6.356, -2.846], [-1.573, 0.908, -2.846], [0.0, 3.632, -2.846], [1.573, 6.356, -2.846], [-4.718, 2.724, -2.178], [-3.145, 5.448, -2.178], [-1.573, 2.724, -2.178], [0.0, 5.448, -2.178], [0.0, 0.0, -2.178], [1.573, 2.724, -2.178], [3.145, 5.448, -2.178], [-4.718, 2.724, -0.286], [-3.145, 5.448, -0.286], [-1.573, 2.724, -0.286], [0.0, 5.448, -0.286], [0.0, 0.0, -0.286], [1.573, 2.724, -0.286], [3.145, 5.448, -0.286], [-6.291, 3.632, 0.286], [3.145, 3.632, 0.286], [-3.145, 3.632, 0.286], [-1.573, 6.356, 0.286], [-1.573, 0.908, 0.286], [0.0, 3.632, 0.286], [1.573, 6.356, 0.286], [-6.291, 3.632, 2.252], [3.145, 3.632, 2.252], [-3.145, 3.632, 2.252], [-1.573, 6.356, 2.252], [-1.573, 0.908, 2.252], [0.0, 3.632, 2.252], [1.573, 6.356, 2.252], [-4.718, 2.724, 2.919], [-3.145, 5.448, 2.919], [-1.573, 2.724, 2.919], [0.0, 5.448, 2.919], [0.0, 0.0, 2.919], [1.573, 2.724, 2.919], [3.145, 5.448, 2.919], [-4.716, 2.727, 4.809], [-3.149, 5.448, 4.81], [-1.572, 2.724, 4.809], [0.003, 5.446, 4.809], [-0.001, 0.0, 4.809], [1.576, 2.729, 4.81], [3.149, 5.445, 4.81], [-6.294, 3.636, 5.382], [3.146, 3.632, 5.41], [-3.143, 3.632, 5.394], [-1.575, 6.351, 5.382], [-1.574, 0.909, 5.393], [-0.0, 3.63, 5.393], [1.578, 6.357, 5.382], [-1.58, 6.335, 7.328], [1.595, 6.363, 7.328], [-6.306, 3.65, 7.328], [-0.001, 3.626, 7.348], [-1.578, 0.914, 7.348], [-3.138, 3.636, 7.349], [3.145, 3.633, 7.38], [0.02, 5.457, 7.986], [-4.736, 2.739, 7.986], [-1.576, 8.152, 7.986], [-1.573, 2.726, 8.044], [3.152, 5.458, 8.05], [-3.142, 5.439, 8.05], [1.561, 2.727, 8.05], [0.089, 5.487, 9.835], [-4.792, 2.784, 9.836], [-1.585, 8.079, 9.835], [-1.572, 2.727, 9.935], [-3.143, 5.403, 9.944], [3.187, 5.476, 9.943], [1.531, 2.748, 9.944], [3.144, 3.634, 10.515], [-6.368, 3.636, 10.554], [-1.537, 6.29, 10.555], [1.614, 6.423, 10.553], [-0.031, 3.695, 10.58], [-3.18, 3.577, 10.585], [-1.505, 0.908, 10.584], [0.053, 1.039, 12.402], [-3.836, 2.155, 12.401], [-0.934, 4.967, 12.398], [3.145, 3.629, 12.722], [0.002, 7.258, 14.032], [-3.152, 4.501, 14.142], [0.758, 3.197, 14.141], [3.966, 5.908, 14.143], [-1.572, 2.72, 15.823], [-5.516, 4.045, 15.8], [1.548, 5.469, 15.803], [-2.319, 6.804, 15.802], [-0.782, 4.987, 17.456], [3.148, 3.624, 17.43], [-3.932, 2.268, 17.452], [0.001, 0.9, 17.446], [3.938, 5.896, 19.098], [0.0, 7.27, 19.117], [0.796, 3.155, 19.118], [-3.154, 4.532, 19.123], [-1.561, 2.714, 20.801], [-5.515, 4.06, 20.819], [1.569, 5.451, 20.761], [-2.348, 6.816, 20.773], [3.148, 3.687, 22.38], [-0.762, 5.026, 22.395], [-0.045, 0.86, 22.467], [-3.917, 2.193, 22.422]]}, "structure_relaxed_in_r2scan": {"lattice_angstrom": [[6.291, 5.448, 0.0], [-7.864, 2.724, 0.0], [-0.174, 3.09, 37.264]], "species": ["As", "As", "As", "As", "Er", "Er", "Er", "Er", "N", "N", "N", "N", "N", "N", "N", "Al", "Al", "Al", "Al", "Al", "Ga", "Ga", "Ga", "N", "N", "N", "N", "N", "N", "N", "Ga", "Ga", "Ga", "Ga", "Al", "Al", "Al", "Al", "Al", "Al", "Al", "N", "N", "N", "N", "N", "N", "N", "Ga", "Ga", "Ga", "Ga", "Ga", "Ga", "Ga", "N", "N", "N", "N", "N", "N", "N", "Al", "Al", "Al", "Al", "Al", "Al", "Al", "N", "N", "N", "N", "N", "N", "N", "Ga", "Ga", "Ga", "Ga", "Ga", "Ga", "Ga", "N", "N", "N", "N", "N", "N", "N", "Al", "Al", "Al", "Al", "Al", "Al", "Al", "N", "N", "N", "N", "N", "N", "N", "Ga", "Ga", "Ga", "Ga", "Ga", "Ga", "Ga", "N", "N", "N", "N", "N", "N", "N", "Al", "Al", "Al", "Al", "Al", "Al", "Al", "N", "N", "N", "N", "N", "N", "N", "Er", "Er", "Er", "Er", "As", "As", "As", "As", "Er", "Er", "Er", "Er", "As", "As", "As", "As", "Er", "Er", "Er", "Er", "As", "As", "As", "As", "Er", "Er", "Er", "Er"], "cartesian_positions_angstrom": [[-3.623, 5.239, -13.136], [-6.932, 2.961, -13.199], [-2.866, 1.584, -13.882], [0.163, 4.128, -13.394], [1.246, 6.464, -12.542], [4.636, 5.089, -12.588], [-1.76, 2.8, -11.279], [1.691, 2.75, -11.288], [3.201, 3.66, -9.852], [-1.542, 0.766, -10.109], [-1.571, 6.329, -9.931], [1.474, 6.373, -9.8], [-0.023, 3.552, -9.966], [-3.182, 3.704, -9.827], [-6.24, 3.621, -9.843], [3.007, 5.434, -10.391], [-3.18, 5.457, -10.379], [0.146, -0.01, -10.321], [-0.024, 5.331, -10.158], [-4.687, 2.76, -10.34], [-0.001, 3.526, -8.03], [-3.116, 3.624, -7.909], [-6.264, 3.659, -7.926], [3.156, 5.444, -7.306], [-0.03, 5.386, -7.303], [-3.155, 5.44, -7.247], [6.286, 5.448, -7.312], [-4.709, 2.728, -7.245], [-1.568, 2.669, -7.297], [1.565, 2.724, -7.249], [3.124, 3.603, -7.939], [-1.574, 0.894, -8.045], [1.547, 6.356, -7.834], [-1.599, 6.342, -7.882], [-4.719, 2.721, -5.362], [-3.15, 5.44, -5.363], [-1.569, 2.7, -5.395], [-0.012, 5.418, -5.388], [-0.004, -0.002, -5.395], [1.566, 2.721, -5.371], [3.156, 5.44, -5.394], [-6.296, 3.625, -4.808], [3.143, 3.629, -4.806], [-3.138, 3.62, -4.807], [-1.57, 6.352, -4.818], [-1.572, 0.894, -4.81], [-0.01, 3.617, -4.805], [1.568, 6.338, -4.826], [-6.291, 3.632, -2.846], [3.145, 3.632, -2.846], [-3.145, 3.632, -2.846], [-1.573, 6.356, -2.846], [-1.573, 0.908, -2.846], [0.0, 3.632, -2.846], [1.573, 6.356, -2.846], [-4.718, 2.724, -2.178], [-3.145, 5.448, -2.178], [-1.573, 2.724, -2.178], [0.0, 5.448, -2.178], [0.0, 0.0, -2.178], [1.573, 2.724, -2.178], [3.145, 5.448, -2.178], [-4.718, 2.724, -0.286], [-3.145, 5.448, -0.286], [-1.573, 2.724, -0.286], [0.0, 5.448, -0.286], [0.0, 0.0, -0.286], [1.573, 2.724, -0.286], [3.145, 5.448, -0.286], [-6.291, 3.632, 0.286], [3.145, 3.632, 0.286], [-3.145, 3.632, 0.286], [-1.573, 6.356, 0.286], [-1.573, 0.908, 0.286], [0.0, 3.632, 0.286], [1.573, 6.356, 0.286], [-6.291, 3.632, 2.252], [3.145, 3.632, 2.252], [-3.145, 3.632, 2.252], [-1.573, 6.356, 2.252], [-1.573, 0.908, 2.252], [0.0, 3.632, 2.252], [1.573, 6.356, 2.252], [-4.718, 2.724, 2.919], [-3.145, 5.448, 2.919], [-1.573, 2.724, 2.919], [0.0, 5.448, 2.919], [0.0, 0.0, 2.919], [1.573, 2.724, 2.919], [3.145, 5.448, 2.919], [-4.716, 2.727, 4.815], [-3.149, 5.447, 4.816], [-1.572, 2.724, 4.816], [0.003, 5.446, 4.815], [-0.002, -0.001, 4.815], [1.575, 2.729, 4.816], [3.15, 5.444, 4.815], [-6.294, 3.637, 5.376], [3.146, 3.632, 5.404], [-3.143, 3.633, 5.386], [-1.574, 6.351, 5.375], [-1.573, 0.908, 5.386], [0.001, 3.63, 5.386], [1.58, 6.357, 5.375], [-1.579, 6.333, 7.333], [1.6, 6.362, 7.333], [-6.305, 3.651, 7.334], [0.002, 3.626, 7.354], [-1.576, 0.911, 7.354], [-3.139, 3.634, 7.354], [3.147, 3.632, 7.389], [0.024, 5.458, 7.966], [-4.736, 2.737, 7.969], [-1.573, 8.149, 7.969], [-1.571, 2.723, 8.016], [3.155, 5.456, 8.038], [-3.14, 5.437, 8.037], [1.564, 2.727, 8.038], [0.09, 5.487, 9.831], [-4.793, 2.78, 9.836], [-1.58, 8.077, 9.835], [-1.57, 2.724, 9.93], [-3.139, 5.394, 9.956], [3.193, 5.477, 9.957], [1.527, 2.75, 9.958], [3.149, 3.632, 10.504], [-6.368, 3.636, 10.53], [-1.532, 6.286, 10.525], [1.618, 6.423, 10.529], [-0.038, 3.704, 10.536], [-3.183, 3.562, 10.54], [-1.49, 0.908, 10.543], [0.062, 1.02, 12.388], [-3.851, 2.166, 12.388], [-0.904, 4.986, 12.384], [3.159, 3.636, 12.706], [0.004, 7.262, 13.932], [-3.141, 4.508, 14.028], [0.771, 3.199, 14.023], [3.963, 5.918, 14.04], [-1.561, 2.731, 15.71], [-5.492, 4.06, 15.7], [1.561, 5.473, 15.704], [-2.316, 6.816, 15.698], [-0.779, 4.995, 17.294], [3.155, 3.627, 17.271], [-3.921, 2.281, 17.285], [0.016, 0.912, 17.256], [3.971, 5.907, 18.875], [-0.007, 7.283, 18.887], [0.789, 3.156, 18.904], [-3.14, 4.547, 18.915], [-1.541, 2.691, 20.579], [-5.525, 4.107, 20.575], [1.602, 5.442, 20.474], [-2.341, 6.841, 20.515], [3.166, 3.735, 22.074], [-0.68, 5.066, 22.075], [-0.02, 0.826, 22.169], [-3.984, 2.212, 21.98]]}}], "notes_on_the_results": {"notes": ["the search could add or remove atoms at the chemical potentials given, as if from a reservoir, and the interface energy includes what that gained; had the two crystals been their only source, with pure elements left over or the alloy's proportions shifted, the same cells would give 3.03 J/m², or less if those elements reacted in turn"]}, "run_times": ["structure search with the learned potential PET-MAD, 2 runs (160 atoms): 739 to 761 s each on 16 vCPUs (AMD EPYC).", "r²SCAN relaxation in our DFT code, 2 runs (160 atoms): 322 to 636 s each on 16 vCPUs (Intel Xeon).", "r²SCAN single point in our DFT code (160 atoms): 814 s on 16 vCPUs (Intel Xeon).", "r²SCAN single point in our DFT code (160 atoms): 172 s on 16 vCPUs (Intel Xeon)."]}